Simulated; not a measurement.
{"capacitor": "A film of polar (Pca2₁) Hf₀.₅Zr₀.₅O₂ (001), 8 cation planes thick, at the polar bulk's lattice, between N-ended TiN(111) electrodes, with 1 O added for each outermost cation at the top face", "model": "It's a periodic stack at 0 K, which starts as one domain with abrupt, coherent interfaces, though the search may move their outermost anions. One slab of the electrode joins the film's top to the next image's bottom, which shorts the capacitor. The cell's area is 79.2 Å², each plane has 6 of the film's cations, and the electrodes are strained onto it. The alloy is one ordered arrangement, with the same composition in every layer, so its gap can differ from a random alloy's. Unless a change is named, the film starts stoichiometric, with each face ending in half of a plane of O, one for each outermost cation. Polarisation is counted from the cubic fluorite's, with every O kept between its two planes of cations.", "method": "Plane-wave PAW DFT in VASP 6.6.1 at 520 eV, with 2 irreducible k-points, Gaussian smearing of 0.15 eV and no spin. For each face the learned potential PET-MAD proposed structures, from a basin-hopping search of the registry and the outermost atoms' places, at one orientation of the electrode. Where it found several low ones, they were ranked by three DFT steps each, in a film of 6 cation planes whose middle was held as in the bulk. The whole stack's atoms and its third cell vector were then relaxed in r²SCAN+rVV10, with PET-MAD proposing the steps. Every other method is a single point on that structure. A barrier is the distance from the Fermi level to the film's band edge, extrapolated to its outermost cations along the straight line of the electrostatic potential at its middle's atoms, whose slope is the field. In a polar (001) fluorite that line is fitted with a tail from each face, which falls to 31% a plane, so its field is the one that the middle would have without the faces' distortions. r²SCAN+rVV10's edges are those of a crystal that repeats the film's middle, on a Γ-centred mesh and without spin–orbit coupling. Each other method's edges are those, moved by its difference from r²SCAN+rVV10 in the bulk. r²SCAN+rVV10, PBEsol, LDA and RPBE, whose gaps are too small, are each self-consistent in the whole stack, as is TASK, whose gap is wider. The values with HSE06's edges keep r²SCAN+rVV10's potential and Fermi level in the stack. The polarisation is the Berry phase of the crystal that repeats the middle, and the displacement field adds the electrons' response to the film's field, by PBEsol's optical permittivity. A layer's offset is null where it lacks a fifth or more of the bulk's anions. A contact is a pair within 1.2 times the sum of its covalent radii, and isn't a bond where anions lie between two metals.", "known_errors": "These ideal interfaces miss our marks against measured ones, which are rough, oxidised and full of defects. Our 52 barriers with HSE06's edges are a mean of 0.6 eV (28%) off, counting three that we couldn't calculate as wholly wrong, and their changes between electrodes 0.47 eV (94%), with 71% of signs right. In GaN the Fermi level always came out too near the valence band, by up to 1.2 eV. In our own tests, HSE06 in the whole stack differed from its edges alone by a mean of 0.15 eV, and by up to 0.7 (25%). An electrode twice as thick moved two stacks' barriers by up to 0.07 eV (3%), and Quantum ESPRESSO matched VASP's PBEsol barriers to a mean of 0.01 eV (under 1%). The barriers' changes on switching also miss our mark. Eight are a mean of 0.7 eV (130%) from measured ones, which is worse than guessing no change. SrRuO₃'s screening length on BaTiO₃ is 2.1 and 3.4 times two measured ones. An electrode twice as thick moved two stacks' changes by 0.05 eV (14 and 10%). The four built-in voltages that we checked against measurements were a mean of 1.3 V (about 190%) off, and two had the wrong sign. These energies have no measured values to be checked against. Faces of nearly the same energy can have very different barriers, and the search can miss a lower one. Between HfO₂, Hf₀.₅Zr₀.₅O₂ and ZrO₂ on one electrode, beyond the usual shift between those films, 30% of the barriers differed by over 0.25 eV (14% of their mean), and the worst by 2.5 eV, which can reverse the change on switching. So such a difference may come from the face that was found, and not from the film or electrode.", "numerical_checks": {"polarised_upwards": "The relaxation took 7 DFT points, and left a largest force of 0.022 eV/Å. With the faces' tails fitted, r²SCAN+rVV10's voltage across the film, as the top's barrier less the bottom's, is 0.13 V, where a plain line gives -0.06. A single point with spin ended with no moment over 0.05 µB. A finer k-mesh moves PBEsol's barriers by up to 0.010 eV (0.2% of its gap), and the voltage across the film from 0.151 to 0.146 V (by 3%).", "polarised_downwards": "The relaxation took 7 DFT points, and left a largest force of 0.023 eV/Å. With the faces' tails fitted, r²SCAN+rVV10's voltage across the film, as the top's barrier less the bottom's, is -0.57 V, where a plain line gives -0.13. A single point with spin ended with moments of up to 0.66 µB, on N, and an energy 0.130 eV a cell lower. A finer k-mesh moves PBEsol's barriers by up to 0.004 eV (0.1% of its gap), and the voltage across the film from -0.555 to -0.548 V (by 1%). Spin moves r²SCAN+rVV10's barriers by up to 0.113 eV (2.5% of its gap), and the voltage across the film from -0.573 to -0.690 V (by 20%)."}, "doubts": ["Some of these results are doubtful; see the notes after them."], "the_film's_bulk": {"lattice": "stress-free", "atoms_in_its_cell": 12, "that_cell's_r²SCAN+rVV10_edges_A": [5.245, 5.035, 5.057], "angles_deg": [90.0, 90.0, 90.0], "gaps_eV": {"r²SCAN+rVV10": 4.59, "PBEsol": 4.03, "LDA": 3.97, "RPBE": 4.14, "TASK": 5.33, "HSE06": 5.75}, "the_polar_phase's_r²SCAN+rVV10_polarisation_across_the_film_uC_per_cm2": 54.7, "its_PBEsol_optical_permittivity": 5.22}, "the_electrodes": {"crystal": "rock-salt TiN", "face": "N-ended TiN(111)", "r²SCAN+rVV10_bulk_a_b_c_A": [4.222, 4.222, 4.222], "principal_strains_to_fit_the_film_percent": [1.4, 1.2], "atomic_planes": 11, "atoms_in_its_first_plane": {"N": 10}}, "on_switching": {"about": "Each polarity has its own lowest interfaces, so these include any change in their bonding or registry, which a real electrode may not follow. The effective screening length is ε₀ times the barrier's change over the displacement field's, and is negative where that bonding outweighs the imperfect screening.", "the_bottom_electrode": {"electron_barrier_with_the_polarisation_pointing_away_less_towards_it_eV": {"r²SCAN+rVV10": -2.24, "PBEsol": -2.07, "LDA": -2.07, "RPBE": -2.12, "TASK": -2.42, "the_methods_agree_in_sign": "yes", "PBEsol_on_a_finer_k-mesh": -2.08, "r²SCAN+rVV10_with_spin": -2.25}, "r²SCAN+rVV10_effective_screening_length_A": -0.17}, "the_top_electrode": {"electron_barrier_with_the_polarisation_pointing_away_less_towards_it_eV": {"r²SCAN+rVV10": 1.54, "PBEsol": 1.37, "LDA": 1.37, "RPBE": 1.39, "TASK": 1.66, "the_methods_agree_in_sign": "yes", "PBEsol_on_a_finer_k-mesh": 1.38, "r²SCAN+rVV10_with_spin": 1.43}, "r²SCAN+rVV10_effective_screening_length_A": 0.117}, "built-in_voltage_as_the_top's_electron_barrier_less_the_bottom's_interpolated_to_no_displacement_field_V": {"r²SCAN+rVV10": -0.21, "PBEsol": -0.19, "LDA": -0.19, "RPBE": -0.18, "TASK": -0.21, "the_methods_agree_in_sign": "yes"}, "mean_of_the_two_electron_barriers_upwards_less_downwards_eV": {"r²SCAN+rVV10": -1.89, "PBEsol": -1.72, "LDA": -1.72, "RPBE": -1.75, "TASK": -2.04, "the_methods_agree_in_sign": "yes"}, "energy_polarised_upwards_less_downwards_J_per_m2": {"r²SCAN+rVV10": -0.13, "PBEsol": 0.06, "LDA": 0.31, "RPBE": -0.72, "the_methods_agree_in_sign": "no", "PBEsol_on_a_finer_k-mesh": 0.06, "r²SCAN+rVV10_with_spin": -0.11}, "r²SCAN+rVV10_voltage_on_the_top_electrode_that_would_make_both_equally_stable_to_first_order_V": 0.12}, "what_the_change_does": {"about": "These are against the same capacitor with no change. The changed face was searched afresh, so they include any change in its reconstruction or registry, which can outweigh a small change's own effect. The O comes from O₂ at 0 K, with no zero-point energy or correction of the molecule's binding.", "without_the_change": "It stays polar, with 126% of the bulk's polarisation across its middle.", "polarised_upwards": {"outcome": "It stays polar, with 102% of the bulk's polarisation across its middle.", "shift_of_the_top's_electron_barrier_eV": {"r²SCAN+rVV10": -2.0, "PBEsol": -1.85, "LDA": -1.84, "RPBE": -1.86, "TASK": -2.12, "the_methods_agree_in_sign": "yes"}, "energy_of_the_change_eV_for_each_atom_added": {"r²SCAN+rVV10": -2.8, "PBEsol": -2.41, "LDA": -2.51, "RPBE": -2.82, "the_methods_agree_in_sign": "yes", "PBEsol_on_a_finer_k-mesh": -2.42}}, "polarised_downwards": {"outcome": "It stays polar, with 108% of the bulk's polarisation across its middle.", "shift_of_the_top's_electron_barrier_eV": {"r²SCAN+rVV10": 1.05, "PBEsol": 0.96, "LDA": 0.96, "RPBE": 0.99, "TASK": 1.14, "the_methods_agree_in_sign": "yes"}, "energy_of_the_change_eV_for_each_atom_added": {"r²SCAN+rVV10": -2.69, "PBEsol": -2.46, "LDA": -2.77, "RPBE": -2.23, "the_methods_agree_in_sign": "yes", "PBEsol_on_a_finer_k-mesh": -2.47, "r²SCAN+rVV10_with_spin": -2.71}}}, "polarised_upwards": {"outcome": "It stays polar, with 102% of the bulk's polarisation across its middle.", "between_the_outermost_cation_planes_A": 17.64, "barriers_at_the_bottom_and_top_eV": {"HSE06's edges on r²SCAN+rVV10's line-up": {"for_electrons": [2.55, 2.68], "for_holes": [3.22, 3.09]}, "r²SCAN+rVV10": {"for_electrons": [2.12, 2.26], "for_holes": [2.48, 2.35]}, "PBEsol": {"for_electrons": [1.85, 2.01], "for_holes": [2.18, 2.03]}, "LDA": {"for_electrons": [1.82, 1.97], "for_holes": [2.16, 2.01]}, "RPBE": {"for_electrons": [1.9, 2.07], "for_holes": [2.26, 2.09]}, "TASK": {"for_electrons": [2.51, 2.66], "for_holes": [2.83, 2.68]}, "PBEsol_on_a_finer_k-mesh": {"for_electrons": [1.85, 2.0], "for_holes": [2.19, 2.04]}}, "upward_field_in_the_film_MV_per_cm": {"r²SCAN+rVV10": 0.7, "PBEsol": 0.9, "LDA": 0.9, "RPBE": 1.0, "TASK": 0.9}, "r²SCAN+rVV10_in_the_middle": {"upward_polarisation_of_its_structure_at_no_field_uC_per_cm2": 55.8, "upward_displacement_field_uC_per_cm2": 56.1, "strain_across_the_film_percent": -0.1}, "r²SCAN+rVV10_cation_planes_from_the_bottom": {"height_A": [0.0, 2.53, 5.06, 7.59, 10.12, 12.64, 15.16, 17.64], "cations'_offset_above_their_layer's_anions_A": [null, 0.29, 0.3, 0.3, 0.3, 0.3, 0.3, 0.17], "that_offset_in_the_bulk_A": [0.29, 0.29, 0.29, 0.29, 0.29, 0.29, 0.29, 0.29], "states_at_the_Fermi_level_per_eV_and_cation": [0.00033, 1.9e-05, 1.2e-06, 1.1e-07, 2.3e-07, 2.8e-06, 4.1e-05, 0.00045], "cations'_mean_Bader_charge_e": [2.62, 2.67, 2.67, 2.67, 2.67, 2.67, 2.66, 2.64]}, "r²SCAN+rVV10_interfaces": {"bottom": {"outermost_cations_to_the_electrode's_first_plane_A": 3.6, "that_plane's_buckling_A": 0.24, "outermost_non-metals'_heights_beyond_those_cations_A": {"O": [1.13, 1.19, 1.23, 1.25, 1.26, 1.3]}, "contacts_from_the_film_to_the_electrode": [{"pair": "O–Ti", "per_nm2": 8.8, "shortest_and_mean_A": [1.96, 2.12]}, {"pair": "Hf–Ti", "per_nm2": 5.0, "shortest_and_mean_A": [3.13, 3.51]}, {"pair": "Zr–Ti", "per_nm2": 5.0, "shortest_and_mean_A": [3.28, 3.63]}], "Bader_charge_of_the_electrode's_nearer_half_e_per_nm2": 2.38, "outermost_non-metals'_mean_Bader_charges_e": {"O": -1.29}, "search": "PET-MAD relaxed 192 structures, and DFT tried 4. In J/m² over the chosen one they had 0.00, 0.02, 0.00, 0.10 in r²SCAN+rVV10, roughly, and 0.00, 0.04, 0.07, 0.11 on PET-MAD."}, "top": {"outermost_cations_to_the_electrode's_first_plane_A": 3.49, "that_plane's_buckling_A": 1.32, "outermost_non-metals'_heights_beyond_those_cations_A": {"O": [-0.26, 0.31, 0.81, 0.87, 1.06, 1.12, 1.17, 1.24, 1.29, 1.36, 1.4, 3.74]}, "contacts_from_the_film_to_the_electrode": [{"pair": "O–Ti", "per_nm2": 18.9, "shortest_and_mean_A": [1.8, 2.01]}, {"pair": "Hf–N", "per_nm2": 1.3, "shortest_and_mean_A": [2.86, 2.86]}, {"pair": "Hf–Ti", "per_nm2": 8.8, "shortest_and_mean_A": [3.14, 3.45]}, {"pair": "Zr–Ti", "per_nm2": 8.8, "shortest_and_mean_A": [3.26, 3.47]}], "the_film_is_reconstructed_here": "Its atoms under the outermost cations lie up to 0.6 Å from the bulk's sites.", "Bader_charge_of_the_electrode's_nearer_half_e_per_nm2": 6.67, "outermost_non-metals'_mean_Bader_charges_e": {"O": -1.26}, "search": "PET-MAD relaxed 192 structures, and DFT tried 4. In J/m² over the chosen one they had 0.00, 0.04, 0.03, 0.14 in r²SCAN+rVV10, roughly, and 0.00, 0.10, 0.12, 0.13 on PET-MAD."}}, "r²SCAN+rVV10_structure": {"formula": "O102Hf24Zr24N60Ti50", "cell_A": [[5.245, 0.0, 0.0], [0.005, 15.105, 0.0], [2.602, -0.436, 36.701]], "only_these_atoms_are_printed": "those from 0.7 Å inside the outermost cations' planes to 3.7 Å outside", "atoms_x_y_z_A": "N 3.01 3.97 -3.70; N 0.31 8.55 -3.66; N 2.93 7.00 -3.65; N 0.38 2.37 -3.60; N 2.99 13.12 -3.59; N 0.35 14.53 -3.55; N 0.33 5.50 -3.52; N 0.36 11.55 -3.50; N 3.01 1.03 -3.49; Ti 4.83 3.89 -2.85; Ti 2.15 14.58 -2.82; Ti 4.70 13.01 -2.69; O 3.51 14.36 -1.30; O 0.94 13.80 -1.26; O 3.90 11.81 -1.25; O 1.03 3.91 -1.23; O 3.79 3.91 -1.19; O 3.51 8.92 -1.13; Hf 4.60 10.31 -0.11; Zr 2.46 12.81 -0.08; Zr 2.44 2.87 -0.06; Hf 5.00 15.04 0.03; Hf 5.13 4.90 0.10; Zr 2.58 7.76 0.11; O 0.70 6.72 0.51; O 0.68 1.67 0.59; O 3.32 1.09 0.65; O 0.72 11.71 0.66; O 1.96 6.87 17.38; Zr 2.50 0.23 17.39; Hf 5.08 12.44 17.46; Zr 2.76 5.12 17.57; Hf 0.10 7.75 17.68; Hf 0.29 2.79 17.76; O 4.58 5.88 17.95; Zr 2.69 9.85 17.96; O 3.92 1.53 18.45; O 1.24 11.35 18.50; O 3.65 11.69 18.70; O 1.89 3.63 18.76; O 1.21 1.19 18.80; O 0.71 13.75 18.87; O 4.25 9.06 18.93; O 3.30 14.27 19.00; O 1.39 8.70 19.03; Ti 2.23 12.71 19.47; Ti 4.90 0.11 19.67; N 4.73 4.25 20.08; Ti 2.60 1.97 20.23; Ti 0.25 9.38 20.49; N 4.91 4.96 20.91; N 4.37 1.55 20.94; N 1.80 0.48 21.22; N 4.72 11.06 21.31; N 2.00 6.66 21.33; N 2.07 12.62 21.33"}}, "polarised_downwards": {"outcome": "It stays polar, with 108% of the bulk's polarisation across its middle.", "between_the_outermost_cation_planes_A": 17.42, "barriers_at_the_bottom_and_top_eV": {"HSE06's edges on r²SCAN+rVV10's line-up": {"for_electrons": [4.79, 4.22], "for_holes": [1.0, 1.57]}, "r²SCAN+rVV10": {"for_electrons": [4.37, 3.8], "for_holes": [0.26, 0.83]}, "PBEsol": {"for_electrons": [3.93, 3.37], "for_holes": [0.13, 0.69]}, "LDA": {"for_electrons": [3.89, 3.34], "for_holes": [0.12, 0.67]}, "RPBE": {"for_electrons": [4.01, 3.45], "for_holes": [0.16, 0.73]}, "TASK": {"for_electrons": [4.92, 4.32], "for_holes": [0.44, 1.04]}, "PBEsol_on_a_finer_k-mesh": {"for_electrons": [3.93, 3.38], "for_holes": [0.14, 0.69]}, "r²SCAN+rVV10_with_spin": {"for_electrons": [4.37, 3.68], "for_holes": [0.26, 0.95]}}, "upward_field_in_the_film_MV_per_cm": {"r²SCAN+rVV10": -3.3, "PBEsol": -3.2, "LDA": -3.2, "RPBE": -3.2, "TASK": -3.5}, "r²SCAN+rVV10_in_the_middle": {"upward_polarisation_of_its_structure_at_no_field_uC_per_cm2": -59.3, "upward_displacement_field_uC_per_cm2": -60.8, "strain_across_the_film_percent": -0.4}, "r²SCAN+rVV10_cation_planes_from_the_bottom": {"height_A": [0.0, 2.32, 4.79, 7.3, 9.82, 12.35, 14.88, 17.42], "cations'_offset_above_their_layer's_anions_A": [null, -0.36, -0.33, -0.32, -0.31, -0.31, -0.3, -0.45], "that_offset_in_the_bulk_A": [-0.29, -0.29, -0.29, -0.29, -0.29, -0.29, -0.29, -0.29], "states_at_the_Fermi_level_per_eV_and_cation": [0.002, 0.00021, 2.3e-05, 3.9e-06, 8.2e-07, 2.4e-06, 3.9e-05, 0.00056], "nearest_phase_of_each_pair_of_neighbouring_layers": ["polar downwards, but distorted", "polar downwards", "polar downwards", "polar downwards", "polar downwards", "polar downwards", "polar downwards"], "cations'_mean_Bader_charge_e": [2.6, 2.67, 2.68, 2.67, 2.67, 2.67, 2.67, 2.66]}, "r²SCAN+rVV10_interfaces": {"bottom": {"outermost_cations_to_the_electrode's_first_plane_A": 2.21, "that_plane's_buckling_A": 0.16, "outermost_non-metals'_heights_beyond_those_cations_A": {"O": [-0.06, -0.05, -0.04, 0.0, 0.03, 0.61]}, "contacts_from_the_film_to_the_electrode": [{"pair": "O–Ti", "per_nm2": 1.3, "shortest_and_mean_A": [1.95, 1.95]}, {"pair": "Hf–N", "per_nm2": 3.8, "shortest_and_mean_A": [2.31, 2.39]}, {"pair": "Zr–N", "per_nm2": 7.6, "shortest_and_mean_A": [2.32, 2.65]}, {"pair": "Zr–Ti", "per_nm2": 11.4, "shortest_and_mean_A": [3.12, 3.55]}, {"pair": "Hf–Ti", "per_nm2": 10.1, "shortest_and_mean_A": [3.29, 3.53]}], "the_film_is_reconstructed_here": "Its atoms under the outermost cations lie up to 0.6 Å from the bulk's sites.", "Bader_charge_of_the_electrode's_nearer_half_e_per_nm2": -2.87, "outermost_non-metals'_mean_Bader_charges_e": {"O": -1.26}, "search": "PET-MAD relaxed 192 structures, and DFT tried 4. In J/m² over the chosen one they had 0.00, 0.02, 0.03, 0.18 in r²SCAN+rVV10, roughly, and 0.00, 0.01, 0.03, 0.10 on PET-MAD."}, "top": {"outermost_cations_to_the_electrode's_first_plane_A": 3.78, "that_plane's_buckling_A": 1.13, "outermost_non-metals'_heights_beyond_those_cations_A": {"O": [1.25, 1.29, 1.31, 1.35, 1.39, 1.47, 1.51, 1.54, 1.75, 1.82, 3.73, 4.13]}, "contacts_from_the_film_to_the_electrode": [{"pair": "O–N", "per_nm2": 1.3, "shortest_and_mean_A": [1.22, 1.22]}, {"pair": "O–Ti", "per_nm2": 18.9, "shortest_and_mean_A": [1.71, 1.91]}, {"pair": "Zr–Ti", "per_nm2": 8.8, "shortest_and_mean_A": [3.14, 3.49]}, {"pair": "Hf–Ti", "per_nm2": 10.1, "shortest_and_mean_A": [3.28, 3.62]}], "Bader_charge_of_the_electrode's_nearer_half_e_per_nm2": 9.37, "outermost_non-metals'_mean_Bader_charges_e": {"O": -1.14}, "search": "PET-MAD relaxed 192 structures, and DFT tried 4. In J/m² over the chosen one they had 0.06, 0.06, 0.01, 0.00 in r²SCAN+rVV10, roughly, and -0.02, -0.02, -0.00, 0.00 on PET-MAD."}}, "r²SCAN+rVV10_structure": {"formula": "O102Hf24Zr24N60Ti50", "cell_A": [[5.245, 0.0, 0.0], [0.005, 15.105, 0.0], [-0.133, 0.175, 35.556]], "only_these_atoms_are_printed": "those from 0.7 Å inside the outermost cations' planes to 3.7 Å outside", "atoms_x_y_z_A": "Ti 3.66 5.75 -3.16; Ti 3.57 2.71 -3.14; Ti 1.02 1.19 -3.12; Ti 1.00 10.26 -3.11; Ti 1.08 7.26 -3.11; Ti 3.73 14.80 -3.08; Ti 3.64 11.77 -3.08; Ti 3.67 8.76 -3.07; Ti 1.09 13.26 -3.06; Ti 0.92 4.26 -2.55; N 1.86 2.61 -2.29; N 1.93 8.81 -2.27; N 4.27 4.24 -2.26; N 1.99 14.80 -2.24; N 4.60 13.24 -2.22; N 4.46 10.28 -2.21; N 4.61 7.25 -2.18; N 1.88 11.73 -2.16; N 4.52 1.22 -2.14; N 1.98 5.85 -2.13; O 0.75 4.17 -0.61; Zr 2.46 10.00 -0.07; Hf 5.07 2.44 -0.04; O 3.20 3.11 -0.03; Zr 2.58 4.98 0.00; O 0.56 9.40 0.00; Zr 2.45 15.03 0.03; Hf 5.06 12.64 0.04; O 3.13 13.20 0.04; Hf 5.10 7.58 0.05; O 0.53 14.46 0.05; O 3.18 8.15 0.06; O 4.62 13.52 16.85; O 1.87 4.07 16.85; Hf 0.33 0.15 17.33; Zr 2.94 2.49 17.35; Hf 0.17 10.18 17.40; Zr 2.73 7.46 17.45; Hf 0.06 5.16 17.47; Zr 2.79 12.48 17.49; O 1.86 1.28 18.67; O 1.48 11.27 18.70; O 1.60 6.01 18.73; O 3.96 10.98 18.76; O 4.46 3.46 18.81; O 4.11 6.11 18.88; O 0.82 8.84 18.93; O 4.49 0.68 18.95; O 2.61 13.70 19.16; O 3.32 8.46 19.24; Ti 2.56 10.08 19.63; Ti 2.96 0.18 19.78; Ti 2.72 5.91 20.19; N 0.12 13.02 20.33; Ti 5.13 8.42 20.41; Ti 4.91 3.13 20.46; N 1.18 4.35 21.09"}}, "notes_on_the_results": {"doubts": ["With the film polarised upwards, the bottom electrode's plane 2, counted from the film, rearranged, with atoms 0.7 Å (rms) from its crystal's sites.", "With the film polarised upwards, the top electrode's planes 1, 2 and 4, counted from the film, rearranged, with atoms up to 1.7 Å (rms) from its crystal's sites.", "With the film polarised downwards, the top electrode's planes 1 and 2, counted from the film, rearranged, with atoms up to 1.6 Å (rms) from its crystal's sites.", "With the film polarised downwards, spin moves r²SCAN+rVV10's barriers by up to 0.113 eV (2.5% of its gap), and the voltage across the film from -0.573 to -0.690 V (by 20%).", "In the capacitor that it's compared with, the bottom electrode's plane 2, counted from the film, rearranged, with atoms 0.8 Å (rms) from its crystal's sites."]}, "run_times": ["r²SCAN+rVV10 relaxation of the film's bulk crystal in VASP (12 atoms): 974 s on 32 vCPUs (AMD EPYC).", "r²SCAN+rVV10, PBEsol, LDA, RPBE, TASK band edges of the film's bulk crystal in VASP (12 atoms): 110 s on 32 vCPUs (AMD EPYC).", "HSE06 band edges of the film's bulk crystal in VASP (12 atoms): 2,856 s on 32 vCPUs (AMD EPYC).", "r²SCAN+rVV10 Berry phases and PBEsol optical permittivity of the film's bulk crystal in VASP (12 atoms): 1,084 s on 32 vCPUs (AMD EPYC).", "r²SCAN+rVV10 relaxation of an electrode's bulk crystal in VASP (8 atoms): 752 s on 16 vCPUs (AMD EPYC).", "r²SCAN+rVV10 relaxation and single points of a molecule in VASP (2 atoms): 313 s on 16 vCPUs (AMD EPYC).", "search for an interface's structure with the learned potential PET-MAD, 4 runs (182 to 188 atoms): 984 to 1,267 s each on 32 vCPUs (AMD EPYC, Intel Xeon).", "first relaxation of a capacitor with the learned potential PET-MAD, 18 runs (218 to 260 atoms): 18 to 30 s each on 8 vCPUs (AMD EPYC, Intel Xeon).", "r²SCAN+rVV10 relaxation of a capacitor in VASP, with steps from PET-MAD, 18 runs (218 to 260 atoms): 4,741 to 13,321 s each on 32 vCPUs (AMD EPYC, Intel Xeon).", "r²SCAN+rVV10 single point of a capacitor in VASP, with Bader charges by critic2, 3 runs (254 to 260 atoms): 2,557 to 5,030 s each on 32 vCPUs (AMD EPYC).", "PBEsol, LDA, RPBE single points of a capacitor in VASP, 3 runs (254 to 260 atoms): 4,487 to 7,117 s each on 32 vCPUs (AMD EPYC).", "PBEsol single point of a capacitor in VASP, 3 runs (254 to 260 atoms): 4,747 to 5,172 s each on 32 vCPUs (AMD EPYC, Intel Xeon).", "r²SCAN+rVV10 single point of a capacitor with spin in VASP, 3 runs (254 to 260 atoms): 8,230 to 17,125 s each on 32 vCPUs (AMD EPYC).", "TASK single point of a capacitor in VASP, 3 runs (254 to 260 atoms): 3,052 to 4,922 s each on 32 vCPUs (AMD EPYC, Intel Xeon).", "r²SCAN+rVV10 band edges and Berry phase of a crystal that repeats the film's middle in VASP, 3 runs (12 atoms): 86 to 143 s each on 32 vCPUs (AMD EPYC)."]}